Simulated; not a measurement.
{"material": "amorphous Zr₄₀La₃₁Hf₂₉ oxynitride with 6% N", "family": "amorphous high-κ oxides", "design": {"base": "Zr", "second": "Hf", "second_percent": 29, "third": "La", "third_percent": 31, "fourth": null, "fourth_percent": 0, "nitrogen": 6}, "nominal_atomic_percent": {"Hf": 10.39, "La": 11.11, "N": 3.85, "O": 60.32, "Zr": 14.33}, "method": "The learned potential PET-MAD-S 1.6 cooled 6 melts of about 100 atoms (starting temperature 4400 to 4500 K) at 97 to 300 K/ps, with its pressure corrected to DFT's, to 45% of their starting temperature, and then to 300 K in a few ps. r²SCAN+rVV10 then relaxed each glass's atoms and volume at 0 K. Springs kept the hot anions from pairing. So fast a quench leaves more disorder than a real glass has, and the composition may really crystallise or unmix. VASP then calculated the cells in r²SCAN+rVV10 at one k-point, without spin. A cell counts as relaxed if no force is over 0.15 eV/Å. A learned potential proposes how the ions follow a strain or a field, and directions in which it slides are pinned. That can leave one cell's modulus a fifth too high. The moduli are Voigt's averages, an upper bound. Neighbours are counted within 1.32 times the cation's usual distance to its three nearest anions, and their means are over the cations. The mean bond length averages each kind of bond's median. The formation energy is from the elements' crystals and molecules, whose runs had their own cutoff and k-meshes, with no correction. The electrons' responses are plain r²SCAN's. The spectrum is of independent electrons on a finer mesh, with the empty bands raised by HSE06's shift. Tauc's line is fitted where α is 30,000 to 200,000 per cm, and no gap is given where it ends well below the cells' lowest transitions. The index is at 633 nm, from ε∞ in a finite field, with that spectrum's dispersion.", "check_against_measurements": {"summary": "Against measurements on dense films and bulk glasses of oxides and oxynitrides, this method's mean error, and its root-mean-square error in a change, were: density 1% low and 5% (45 cases); Young's modulus 18% low and 21% (29 cases); index 1% high and 3% (34 cases); dielectric constant κ 3% low and 37% (76 cases); Tauc gap 13% low and 23% (31 cases, and 1 with no value). Over amorphous materials of all sorts, they were 1% high and 2% for 50 bond lengths, and 1% high and 13% for 53 coordination numbers. No formation energy or thermal conductivity was compared.", "properties": {"density": {"bar": "met", "least_change_taken_as_resolved": "12%"}, "Young's modulus": {"bar": "missed, with an error in a change of 21% (23% among films), against a bar of 11% and 64% for predicting no change", "least_change_taken_as_resolved": "26%"}, "refractive index": {"bar": "missed, with an error in a change of 4.1% among films, against a bar of 3.5% and 19% for predicting no change", "least_change_taken_as_resolved": "7%"}, "dielectric constant κ": {"bar": "missed, with an error in a change of 37% (45% among films), against a bar of 15% and 90% for predicting no change", "least_change_taken_as_resolved": "57%"}, "Tauc gap": {"bar": "missed, with an error in a change of 23%, against a bar of 9% and 39% for predicting no change", "least_change_taken_as_resolved": "26%"}, "mean bond length": {"bar": "missed, with an error in a change of 2.7% among films, against a bar of 2% and 22% for predicting no change", "least_change_taken_as_resolved": "4%"}, "mean coordination number": {"bar": "missed, with an error in a change of 13% (15% among films), against a bar of 10% and 69% for predicting no change", "least_change_taken_as_resolved": "17%"}}}, "known_limit": "In the comparison with measurements, five of nine films with much La or Zr had a calculated κ of 1.6 to 1.8 times the measured one, though two of LaLuO₃ had a third too little. So a rise in κ that comes from adding either may not be real.", "density_g_per_cm3": {"mean": 6.685, "standard_error": 0.058, "cells": 6}, "youngs_modulus_gpa": {"mean": 115.753, "standard_error": 3.664, "cells": 6}, "refractive_index": {"mean": 2.127, "standard_error": 0.007, "cells": 4}, "static_dielectric_constant": {"mean": 20.765, "standard_error": 0.322, "cells": 4}, "tauc_gap_ev": {"mean": 4.298, "standard_error": 0.131, "cells": 4}, "mean_coordination": {"mean": 6.386, "standard_error": 0.041, "cells": 6}, "mean_bond_length_angstrom": {"mean": 2.245, "standard_error": 0.006, "cells": 6}, "formation_energy_ev_per_atom": {"mean": -3.588, "standard_error": 0.008, "cells": 6}, "reuss_lower_bound_on_youngs_modulus_gpa": 106.196, "neighbours": {"Hf": {"N": {"number": 0.565, "median_distance_angstrom": 2.093}, "O": {"number": 5.435, "median_distance_angstrom": 2.095}}, "La": {"N": {"number": 0.373, "median_distance_angstrom": 2.551}, "O": {"number": 6.761, "median_distance_angstrom": 2.499}}, "N": {"Hf": {"number": 1.522, "median_distance_angstrom": 2.093}, "La": {"number": 1.087, "median_distance_angstrom": 2.551}, "Zr": {"number": 1.391, "median_distance_angstrom": 2.178}}, "O": {"Hf": {"number": 0.931, "median_distance_angstrom": 2.095}, "La": {"number": 1.251, "median_distance_angstrom": 2.499}, "Zr": {"number": 1.356, "median_distance_angstrom": 2.112}}, "Zr": {"N": {"number": 0.372, "median_distance_angstrom": 2.178}, "O": {"number": 5.709, "median_distance_angstrom": 2.112}}}, "spectrum": {"note": "Near and below the gap it includes the defect states that so fast a quench leaves.", "photon_energy_ev": [3.3, 3.8, 4.3, 4.8, 5.3, 5.8, 6.3, 6.8, 7.3], "epsilon_2": [0.0, 0.0, 0.005, 0.256, 0.812, 1.58, 2.752, 4.047, 4.968]}, "notes_on_the_results": {"remarks": ["1 of the 6 melts showed Bragg peaks at first, and ended amorphous only when cooled again, faster.", "HSE06's highest filled and lowest empty levels at Γ, which may be a defect's, lie 4.31, 4.34, 4.39, 4.38 eV apart in the cells. It puts the six levels on each side of the gap 0.97 eV further apart, on average, than r²SCAN does.", "Tauc's line is fitted to the cells' mean r²SCAN spectrum of independent electrons, raised by that much, where α is 30,000 to 200,000 cm⁻¹. α first reaches 10,000 cm⁻¹ at 4.55 eV and 100,000 cm⁻¹ at 5.45 eV.", "The cells' own indices are 2.114, 2.147, 2.122, 2.126, and those cells' mean density is 6.680 g/cm³."]}, "run_times": ["melt and quench on the learned potential PET-MAD-S 1.6 (with VASP's single points, to correct its pressure), 6 runs (98 to 103 atoms): 7,478 to 10,965 s each on 4 vCPUs (AMD EPYC).", "r²SCAN+rVV10 relaxation in VASP, 6 runs (98 to 103 atoms): 790 to 3,066 s each on 16 vCPUs (AMD EPYC, Intel Xeon).", "r²SCAN response to a field in VASP, 4 runs (98 to 103 atoms): 4,301 to 6,452 s each on 16 vCPUs (AMD EPYC).", "r²SCAN+rVV10 force constants in VASP, 4 runs (98 to 103 atoms): 1,007 to 1,150 s each on 16 vCPUs (AMD EPYC, Intel Xeon).", "r²SCAN+rVV10 elastic constants in VASP, 6 runs (98 to 103 atoms): 1,747 to 3,511 s each on 16 vCPUs (AMD EPYC, Intel Xeon).", "HSE06 levels in VASP, 4 runs (98 to 103 atoms): 302 to 680 s each on 16 vCPUs (AMD EPYC, Intel Xeon).", "r²SCAN optical spectrum in VASP, 4 runs (98 to 103 atoms): 1,311 to 1,864 s each on 16 vCPUs (AMD EPYC)."]}